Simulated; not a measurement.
{"series": "Core levels of the products of the adsorption of XeF2 on Si(100)", "what_changes": "how the surface is ended", "about": "These values are gathered from the members' own records, and the series may have further members that aren't given here. A pair of members is compared in the methods that have both. The methods disagree on it if two put it in opposite orders, each by more than any stated margin, and it's otherwise too close to tell if one is within that margin. Signs are counted likewise. A percentage is null where the mean size is within the margin. Agreement between methods doesn't show that they're right.", "quantities": [{"quantity": "F 1s binding energy from the clean face's vacuum level, in eV", "methods_and_checks": ["Plane-wave PAW DFT in VASP 6.6.1, as the difference of total energies with and without a core hole, corrected on a surface for the hole's periodic images. Each functional takes the same structure, which r²SCAN+rVV10 in our DFT code relaxed, mostly from a learned potential's proposal. Each element's binding energies are tied to one measured line, so the functionals' agreement on their size shows little, and it's their changes between members that test them. The runs have a frozen core, and on our test molecules r²SCAN's 2p shifts of Al, Si, P and S were on average 6 to 7% larger than all-electron PySCF's, by up to 0.6 eV, and some metals' were off by as large a share or more. A small shift whose initial- and final-state parts nearly cancel can be off by a larger one. A member with unlike atoms of an element gives the sort that its note names. Unless the quantity names an element, that atom can be of another element from one member to the next, as the one that binds comes first. Outside metals each face has its own zero, its vacuum level, so a change of binding energy between faces includes that of their potentials, and spectra wouldn't show it as it stands. Members can differ in their site and coverage, and their own records have the known errors."], "members": [{"member": "bare Si(100), with buckled dimers (p(2×2))", "note": "1s of F, bonded to Si of the surface; its sort is unchecked against measurements", "r²SCAN": 690.45, "HSE06": 690.32, "PBEsol": 690.37}, {"member": "Si(100)-(2×1), with one Cl on each dimer atom", "note": "1s of F, bonded to Si of the surface; the mean of 1 at 691.08 and 1 at 691.60 in r²SCAN; its sort is unchecked against measurements", "r²SCAN": 691.34, "HSE06": 691.28, "PBEsol": 691.22}, {"member": "Si(100)-(2×1), with one F on each dimer atom", "note": "1s of F, bonded to Si of the surface; its sort is unchecked against measurements", "r²SCAN": 692.1, "HSE06": 692.07, "PBEsol": 691.99}, {"member": "Si(100)-(2×1), with one H on each dimer atom", "note": "1s of F, bonded to Si of the surface; its sort is unchecked against measurements", "r²SCAN": 690.27, "HSE06": 690.16, "PBEsol": 690.2}, {"member": "Si(100)-(2×1), with one NH₂ and one H on each dimer, and every NH₂ on the same side of the row", "note": "1s of F, bonded to Si of the surface; its sort is unchecked against measurements", "r²SCAN": 689.89, "HSE06": 689.81, "PBEsol": 689.81}, {"member": "Si(100)-(2×1), with one OH and one H on each dimer, and every OH on the same side of the row", "note": "1s of F, bonded to Si of the surface; its sort is unchecked against measurements", "r²SCAN": 690.01, "HSE06": 689.94, "PBEsol": 689.96}], "agreement": {"margin": 0.1, "all methods": {"on_each_member's_sign": {"agree": 6, "disagree": 0}, "on_each_pair's_order": {"agree": 15, "disagree": 0}}, "HSE06 against r²SCAN": {"on_each_member's_sign": {"agree": 6, "disagree": 0}, "on_each_pair's_order": {"agree": 15, "disagree": 0}, "mean_difference": -0.08, "mean_absolute_difference_as_percent_of_the_mean_size": 0.0, "mean_absolute_difference_in_changes_between_members_as_percent_of_their_mean_size": 4.3}, "PBEsol against r²SCAN": {"on_each_member's_sign": {"agree": 6, "disagree": 0}, "on_each_pair's_order": {"agree": 15, "disagree": 0}, "mean_difference": -0.085, "mean_absolute_difference_as_percent_of_the_mean_size": 0.0, "mean_absolute_difference_in_changes_between_members_as_percent_of_their_mean_size": 3.1}}}, {"quantity": "shift from free XeF2's F bonded to Xe, in eV", "methods_and_checks": ["Plane-wave PAW DFT in VASP 6.6.1, as the difference of total energies with and without a core hole, corrected on a surface for the hole's periodic images. Each functional takes the same structure, which r²SCAN+rVV10 in our DFT code relaxed, mostly from a learned potential's proposal. Each element's binding energies are tied to one measured line, so the functionals' agreement on their size shows little, and it's their changes between members that test them. The runs have a frozen core, and on our test molecules r²SCAN's 2p shifts of Al, Si, P and S were on average 6 to 7% larger than all-electron PySCF's, by up to 0.6 eV, and some metals' were off by as large a share or more. A small shift whose initial- and final-state parts nearly cancel can be off by a larger one. A member with unlike atoms of an element gives the sort that its note names. Unless the quantity names an element, that atom can be of another element from one member to the next, as the one that binds comes first. Outside metals each face has its own zero, its vacuum level, so a change of binding energy between faces includes that of their potentials, and spectra wouldn't show it as it stands. Members can differ in their site and coverage, and their own records have the known errors."], "members": [{"member": "bare Si(100), with buckled dimers (p(2×2))", "note": "1s of F, bonded to Si of the surface; counted from free XeF2's F bonded to Xe; its sort is unchecked against measurements", "r²SCAN": -0.9, "HSE06": -0.9, "PBEsol": -1.09}, {"member": "Si(100)-(2×1), with one Cl on each dimer atom", "note": "1s of F, bonded to Si of the surface; the mean of 1 at -0.26 and 1 at 0.26 in r²SCAN; counted from free XeF2's F bonded to Xe; its sort is unchecked against measurements", "r²SCAN": 0.0, "HSE06": 0.06, "PBEsol": -0.25}, {"member": "Si(100)-(2×1), with one F on each dimer atom", "note": "1s of F, bonded to Si of the surface; counted from free XeF2's F bonded to Xe; its sort is unchecked against measurements", "r²SCAN": 0.76, "HSE06": 0.85, "PBEsol": 0.52}, {"member": "Si(100)-(2×1), with one H on each dimer atom", "note": "1s of F, bonded to Si of the surface; counted from free XeF2's F bonded to Xe; its sort is unchecked against measurements", "r²SCAN": -1.08, "HSE06": -1.06, "PBEsol": -1.26}, {"member": "Si(100)-(2×1), with one NH₂ and one H on each dimer, and every NH₂ on the same side of the row", "note": "1s of F, bonded to Si of the surface; counted from free XeF2's F bonded to Xe; its sort is unchecked against measurements", "r²SCAN": -1.46, "HSE06": -1.41, "PBEsol": -1.65}, {"member": "Si(100)-(2×1), with one OH and one H on each dimer, and every OH on the same side of the row", "note": "1s of F, bonded to Si of the surface; counted from free XeF2's F bonded to Xe; its sort is unchecked against measurements", "r²SCAN": -1.33, "HSE06": -1.28, "PBEsol": -1.5}], "agreement": {"margin": 0.1, "all methods": {"on_each_member's_sign": {"agree": 5, "disagree": 0, "too_close_to_tell": 1}, "on_each_pair's_order": {"agree": 15, "disagree": 0}}, "HSE06 against r²SCAN": {"on_each_member's_sign": {"agree": 5, "disagree": 0, "too_close_to_tell": 1}, "on_each_pair's_order": {"agree": 15, "disagree": 0}, "mean_difference": 0.045, "mean_absolute_difference_as_percent_of_the_mean_size": 4.9, "mean_absolute_difference_in_changes_between_members_as_percent_of_their_mean_size": 3.7}, "PBEsol against r²SCAN": {"on_each_member's_sign": {"agree": 5, "disagree": 0, "too_close_to_tell": 1}, "on_each_pair's_order": {"agree": 15, "disagree": 0}, "mean_difference": -0.203, "mean_absolute_difference_as_percent_of_the_mean_size": 22.1, "mean_absolute_difference_in_changes_between_members_as_percent_of_their_mean_size": 3.8}}}, {"quantity": "Xe 3d5/2 binding energy from the clean face's vacuum level, in eV", "methods_and_checks": ["Plane-wave PAW DFT in VASP 6.6.1, as the difference of total energies with and without a core hole, corrected on a surface for the hole's periodic images. Each functional takes the same structure, which r²SCAN+rVV10 in our DFT code relaxed, mostly from a learned potential's proposal. Each element's binding energies are tied to one measured line, so the functionals' agreement on their size shows little, and it's their changes between members that test them. The runs have a frozen core, and on our test molecules r²SCAN's 2p shifts of Al, Si, P and S were on average 6 to 7% larger than all-electron PySCF's, by up to 0.6 eV, and some metals' were off by as large a share or more. A small shift whose initial- and final-state parts nearly cancel can be off by a larger one. A member with unlike atoms of an element gives the sort that its note names. Unless the quantity names an element, that atom can be of another element from one member to the next, as the one that binds comes first. Outside metals each face has its own zero, its vacuum level, so a change of binding energy between faces includes that of their potentials, and spectra wouldn't show it as it stands. Members can differ in their site and coverage, and their own records have the known errors."], "members": [{"member": "bare Si(100), with buckled dimers (p(2×2))", "note": "3d5/2 of Xe (which has no bond to the surface); its sort is unchecked against measurements", "r²SCAN": 675.37, "HSE06": 675.35, "PBEsol": 675.27}, {"member": "Si(100)-(2×1), with one Cl on each dimer atom", "note": "3d5/2 of Xe (which has no bond to the surface); its sort is unchecked against measurements", "r²SCAN": 675.49, "HSE06": 675.49, "PBEsol": 675.45}, {"member": "Si(100)-(2×1), with one F on each dimer atom", "note": "3d5/2 of Xe (which has no bond to the surface); its sort is unchecked against measurements", "r²SCAN": 675.58, "HSE06": 675.57, "PBEsol": 675.53}, {"member": "Si(100)-(2×1), with one H on each dimer atom", "note": "3d5/2 of Xe (which has no bond to the surface); its sort is unchecked against measurements", "r²SCAN": 675.15, "HSE06": 675.13, "PBEsol": 675.11}, {"member": "Si(100)-(2×1), with one NH₂ and one H on each dimer, and every NH₂ on the same side of the row", "note": "3d5/2 of Xe (which has no bond to the surface); its sort is unchecked against measurements", "r²SCAN": 675.13, "HSE06": 675.1, "PBEsol": 675.07}, {"member": "Si(100)-(2×1), with one OH and one H on each dimer, and every OH on the same side of the row", "note": "3d5/2 of Xe (which has no bond to the surface); its sort is unchecked against measurements", "r²SCAN": 674.86, "HSE06": 674.85, "PBEsol": 674.83}], "agreement": {"margin": 0.1, "all methods": {"on_each_member's_sign": {"agree": 6, "disagree": 0}, "on_each_pair's_order": {"agree": 13, "disagree": 0, "too_close_to_tell": 2}}, "HSE06 against r²SCAN": {"on_each_member's_sign": {"agree": 6, "disagree": 0}, "on_each_pair's_order": {"agree": 13, "disagree": 0, "too_close_to_tell": 2}, "mean_difference": -0.015, "mean_absolute_difference_as_percent_of_the_mean_size": 0.0, "mean_absolute_difference_in_changes_between_members_as_percent_of_their_mean_size": 3.9}, "PBEsol against r²SCAN": {"on_each_member's_sign": {"agree": 6, "disagree": 0}, "on_each_pair's_order": {"agree": 13, "disagree": 0, "too_close_to_tell": 2}, "mean_difference": -0.0533, "mean_absolute_difference_as_percent_of_the_mean_size": 0.0, "mean_absolute_difference_in_changes_between_members_as_percent_of_their_mean_size": 8.6}}}, {"quantity": "shift from free XeF2's Xe bonded to 2 F, in eV", "methods_and_checks": ["Plane-wave PAW DFT in VASP 6.6.1, as the difference of total energies with and without a core hole, corrected on a surface for the hole's periodic images. Each functional takes the same structure, which r²SCAN+rVV10 in our DFT code relaxed, mostly from a learned potential's proposal. Each element's binding energies are tied to one measured line, so the functionals' agreement on their size shows little, and it's their changes between members that test them. The runs have a frozen core, and on our test molecules r²SCAN's 2p shifts of Al, Si, P and S were on average 6 to 7% larger than all-electron PySCF's, by up to 0.6 eV, and some metals' were off by as large a share or more. A small shift whose initial- and final-state parts nearly cancel can be off by a larger one. A member with unlike atoms of an element gives the sort that its note names. Unless the quantity names an element, that atom can be of another element from one member to the next, as the one that binds comes first. Outside metals each face has its own zero, its vacuum level, so a change of binding energy between faces includes that of their potentials, and spectra wouldn't show it as it stands. Members can differ in their site and coverage, and their own records have the known errors."], "members": [{"member": "bare Si(100), with buckled dimers (p(2×2))", "note": "3d5/2 of Xe (which has no bond to the surface); counted from free XeF2's Xe bonded to 2 F; its sort is unchecked against measurements", "r²SCAN": -4.25, "HSE06": -4.48, "PBEsol": -4.21}, {"member": "Si(100)-(2×1), with one Cl on each dimer atom", "note": "3d5/2 of Xe (which has no bond to the surface); counted from free XeF2's Xe bonded to 2 F; its sort is unchecked against measurements", "r²SCAN": -4.13, "HSE06": -4.35, "PBEsol": -4.03}, {"member": "Si(100)-(2×1), with one F on each dimer atom", "note": "3d5/2 of Xe (which has no bond to the surface); counted from free XeF2's Xe bonded to 2 F; its sort is unchecked against measurements", "r²SCAN": -4.04, "HSE06": -4.26, "PBEsol": -3.95}, {"member": "Si(100)-(2×1), with one H on each dimer atom", "note": "3d5/2 of Xe (which has no bond to the surface); counted from free XeF2's Xe bonded to 2 F; its sort is unchecked against measurements", "r²SCAN": -4.47, "HSE06": -4.7, "PBEsol": -4.37}, {"member": "Si(100)-(2×1), with one NH₂ and one H on each dimer, and every NH₂ on the same side of the row", "note": "3d5/2 of Xe (which has no bond to the surface); counted from free XeF2's Xe bonded to 2 F; its sort is unchecked against measurements", "r²SCAN": -4.49, "HSE06": -4.73, "PBEsol": -4.41}, {"member": "Si(100)-(2×1), with one OH and one H on each dimer, and every OH on the same side of the row", "note": "3d5/2 of Xe (which has no bond to the surface); counted from free XeF2's Xe bonded to 2 F; its sort is unchecked against measurements", "r²SCAN": -4.75, "HSE06": -4.98, "PBEsol": -4.65}], "agreement": {"margin": 0.1, "all methods": {"on_each_member's_sign": {"agree": 6, "disagree": 0}, "on_each_pair's_order": {"agree": 13, "disagree": 0, "too_close_to_tell": 2}}, "HSE06 against r²SCAN": {"on_each_member's_sign": {"agree": 6, "disagree": 0}, "on_each_pair's_order": {"agree": 13, "disagree": 0, "too_close_to_tell": 2}, "mean_difference": -0.228, "mean_absolute_difference_as_percent_of_the_mean_size": 5.2, "mean_absolute_difference_in_changes_between_members_as_percent_of_their_mean_size": 2.7}, "PBEsol against r²SCAN": {"on_each_member's_sign": {"agree": 6, "disagree": 0}, "on_each_pair's_order": {"agree": 13, "disagree": 0, "too_close_to_tell": 2}, "mean_difference": 0.085, "mean_absolute_difference_as_percent_of_the_mean_size": 2.0, "mean_absolute_difference_in_changes_between_members_as_percent_of_their_mean_size": 7.6}}}, {"quantity": "shift from the substrate's own line, of a surface atom that the species has changed, in eV", "methods_and_checks": ["Plane-wave PAW DFT in VASP 6.6.1, as the difference of total energies with and without a core hole, corrected on a surface for the hole's periodic images. Each functional takes the same structure, which r²SCAN+rVV10 in our DFT code relaxed, mostly from a learned potential's proposal. Each element's binding energies are tied to one measured line, so the functionals' agreement on their size shows little, and it's their changes between members that test them. The runs have a frozen core, and on our test molecules r²SCAN's 2p shifts of Al, Si, P and S were on average 6 to 7% larger than all-electron PySCF's, by up to 0.6 eV, and some metals' were off by as large a share or more. A small shift whose initial- and final-state parts nearly cancel can be off by a larger one. A member with unlike atoms of an element gives the sort that its note names. Unless the quantity names an element, that atom can be of another element from one member to the next, as the one that binds comes first. Outside metals each face has its own zero, its vacuum level, so a change of binding energy between faces includes that of their potentials, and spectra wouldn't show it as it stands. Members can differ in their site and coverage, and their own records have the known errors."], "members": [{"member": "bare Si(100), with buckled dimers (p(2×2))", "note": "2p3/2 of surface Si bonded to 3 Si, and to F of the species; its sort is unchecked against measurements", "r²SCAN": 1.02, "HSE06": 1.03, "PBEsol": 0.92}, {"member": "Si(100)-(2×1), with one Cl on each dimer atom", "note": "2p3/2 of surface Si bonded to Cl and 2 Si, and to F of the species; its sort is unchecked against measurements", "r²SCAN": 2.03, "HSE06": 2.02, "PBEsol": 1.8}, {"member": "Si(100)-(2×1), with one F on each dimer atom", "note": "2p3/2 of surface Si bonded to F and 2 Si, and to F of the species; its sort is unchecked against measurements", "r²SCAN": 2.22, "HSE06": 2.2, "PBEsol": 1.98}, {"member": "Si(100)-(2×1), with one H on each dimer atom", "note": "2p3/2 of surface Si bonded to H and 2 Si, and to F of the species; its sort is unchecked against measurements", "r²SCAN": 1.38, "HSE06": 1.36, "PBEsol": 1.2}, {"member": "Si(100)-(2×1), with one NH₂ and one H on each dimer, and every NH₂ on the same side of the row", "note": "2p3/2 of surface Si bonded to H and 2 Si, and to F of the species; its sort is unchecked against measurements", "r²SCAN": 1.44, "HSE06": 1.43, "PBEsol": 1.26}, {"member": "Si(100)-(2×1), with one OH and one H on each dimer, and every OH on the same side of the row", "note": "2p3/2 of surface Si bonded to O and 2 Si, and to F of the species; its sort is unchecked against measurements", "r²SCAN": 2.08, "HSE06": 2.06, "PBEsol": 1.86}], "agreement": {"margin": 0.1, "all methods": {"on_each_member's_sign": {"agree": 6, "disagree": 0}, "on_each_pair's_order": {"agree": 13, "disagree": 0, "too_close_to_tell": 2}}, "HSE06 against r²SCAN": {"on_each_member's_sign": {"agree": 6, "disagree": 0}, "on_each_pair's_order": {"agree": 13, "disagree": 0, "too_close_to_tell": 2}, "mean_difference": -0.0117, "mean_absolute_difference_as_percent_of_the_mean_size": 0.9, "mean_absolute_difference_in_changes_between_members_as_percent_of_their_mean_size": 2.2}, "PBEsol against r²SCAN": {"on_each_member's_sign": {"agree": 6, "disagree": 0}, "on_each_pair's_order": {"agree": 13, "disagree": 0, "too_close_to_tell": 2}, "mean_difference": -0.192, "mean_absolute_difference_as_percent_of_the_mean_size": 11.3, "mean_absolute_difference_in_changes_between_members_as_percent_of_their_mean_size": 10.2}}}]}